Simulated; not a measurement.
{"formula": "CsRb2Cl3", "space_group": "Immm", "property": "effective masses", "method": {"name": "r²SCAN+rVV10 without spin–orbit coupling or phonons, as the bare bands' conductivity masses, averaged over each edge's carriers at 300 K", "program": "The DFT code and BoltzTraP2 26.3.1", "known_error": "In our tests against HSE06 with spin–orbit coupling, r²SCAN's mean masses were 8% off for the electrons of 12 semiconductors and 13% off for the holes of nine, which were mostly too light."}, "notes": ["A carrier's mass is the harmonic mean over directions.", "The distance to the next band is the least at one k-point, among the states within 0.1 eV of the edge.", "Coordinates of k are in the reciprocal axes of the conventional cell.", "The remaining notes are on the crystal's structure and ground state.", "The gap of a halide in r²SCAN+rVV10 is typically 25 to 35% too narrow, by our tests."], "structure": {"cell": {"a": 4.7, "b": 6.697, "c": 14.202}, "sites": [["Cs", "2a", 0, 0, 0], ["Rb", "4i", 0, 0, 0.3348], ["Cl", "2d", 0.5, 0, 0.5], ["Cl", "4j", 0.5, 0, 0.1765]], "relaxed_in": "r²SCAN+rVV10", "starting_structure": "a calculated one from the Alexandria database"}, "values": {"electron_mass_mₑ": 0.43, "electron_masses_by_direction_mₑ": {"along a": 0.43, "along b": 0.43, "along c": 0.44}, "electron_density_of_states_mass_mₑ": 0.43, "effective_density_of_conduction_states_at_300_K_per_cm3": 7e+18, "conduction_bottom_at": "Γ", "distance_to_the_next_conduction_band_eV": 1.3, "hole_mass_mₑ": 2.2, "hole_masses_by_direction_mₑ": {"along b": 0.81, "along a": 17, "along c": 20}, "hole_density_of_states_mass_mₑ": 10, "effective_density_of_valence_states_at_300_K_per_cm3": 8.5e+20, "valence_top_at": "zone-boundary point k = (0.5, 0, 0.5)", "distance_to_the_next_valence_band_eV": 0.0}, "ground_state": {"method": "r²SCAN+rVV10", "program": "dft", "energy_above_hull_meV_per_atom": 23, "magnetic_order": "none"}, "run_times": {"this_property": ["r²SCAN+rVV10 single point with band energies, 2 runs (6 atoms, 48 k-points): 29 s (bands at 48 k-points) and 35 s (bands at 54 k-points) on 4 vCPUs (Intel Xeon).", "r²SCAN+rVV10 single point with band energies, 4 runs (6 atoms, 48 k-points): from 7 s (bands at 249 k-points) to 12 s (bands at 320 k-points) on 16 vCPUs (Intel Xeon), summing to 40 s.", "BoltzTraP2, band interpolation and Boltzmann transport (6 atoms, 9 bands, 574 irreducible k-points): 19 s on 4 vCPUs (Intel Xeon).", "Together these used 16 vCPU-minutes."]}}